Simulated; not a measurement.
{"formula": "BeI2", "space_group": "Ibam", "property": "lattice thermal conductivity", "of": {"temperature_K": 600}, "method": {"name": "the phonons' Boltzmann equation with three-phonon, four-phonon and isotope scattering, and wave-like tunnelling between branches, on forces from r²SCAN+rVV10", "program": "The DFT code, phono3py 4.13 and FourPhonon 1.3, with our own scripts for the force constants", "known_error": "In our test of r²SCAN+rVV10 near 300 K on 14 crystals of layers or chains, and none of molecules, it was typically a factor of 1.4 from the measured value, and mostly too high."}, "notes": ["The conductivity is a mean over directions, for the perfect lattice as it is at 0 K, whether or not that survives to this temperature.", "The force constants were fitted to the forces in 156 randomly displaced supercells, with Born charges found by perturbation theory with r²SCAN.", "The strongest bonds set the cubic forces' share, which says little of a loosely held atom.", "The carriers' medians are weighted by the heat that each mode carries, and that of the free path needn't be the product of the other two. These medians follow whichever modes still carry the heat, so more scattering can raise them.", "Branches are counted from the lowest at each wavevector.", "The phonons' mesh has 2,002 wavevectors, and a listed mode's share of the heat is that of all its equivalent wavevectors together. The modes nearest Γ also stand for the longer waves that the mesh misses, so their shares, and those of the lowest frequencies, depend on the mesh. The four-phonon rates are sampled at random, so the lifetime and share of a mode that is scattered mostly that way can be far off.", "Tunnelling between branches is in the conductivity, and is left out of the shares of the heat and of the medians.", "Wavevectors q are in the reciprocal axes of the conventional cell.", "The values leave out spin–orbit coupling.", "The remaining notes are on the crystal's structure and ground state.", "A real form can lie above another if it is made at high pressure or temperature. DFT can also misrank two forms, as r²SCAN puts rutile above anatase, and hcp Co above bcc.", "The gap of a halide in r²SCAN+rVV10 is typically 25 to 35% too narrow, by our tests.", "With spin–orbit coupling a gap in r²SCAN+rVV10 is usually too narrow, so it needn't be nearer the real one than the gap without."], "caution": "Some of these results are doubtful; see the notes after them.", "values": {"conductivity_W_per_m_K": 0.71, "conductivity_by_axis_W_per_m_K": {"a": null, "b": null, "c": 1.6}, "isotopically_pure_conductivity_W_per_m_K": 0.71, "conductivity_in_100_nm_grains_W_per_m_K": 0.67, "frequency_below_which_heat_is_carried_in_100_nm_grains_cm-1": {"50%": 59, "90%": 400}, "percent_of_heat_by_the_lowest_three_branches_in_100_nm_grains": 42, "lattice_thermal_diffusivity_mm2_per_s": 0.6, "isochoric_heat_capacity_MJ_per_m3_K": 1.18, "heat_carriers": {"median_free_path_nm": 3.8, "median_speed_km_per_s": 1.6, "median_lifetime_ps": 2.5, "percent_of_heat_capacity_that_carries_half_the_heat": 6.0}, "frequency_below_which_heat_is_carried_cm-1": {"50%": 53, "90%": 395}, "percent_of_heat_by_frequency_cm-1": {"0 to 50": 47, "50 to 100": 37, "100 to 150": 4, "150 to 200": 0, "200 to 250": 0, "250 to 300": 0, "300 to 350": 0, "350 to 400": 3, "400 to 450": 5, "over 450": 4}, "percent_of_heat_by_branch": {"1": 12, "2": 10, "3": 22, "4": 7, "5": 3, "6": 4, "7 to 18": 42}, "modes_that_carry_the_most_heat": [{"branch": 3, "at": "q = (0, 0, 1/11)", "equivalent_wavevectors": 2, "frequency_cm-1": 14, "speed_km_per_s": 2.8, "lifetime_ps": 34, "percent_of_heat": 2.0}, {"branch": 3, "at": "q = (1/13, 0, 1/11)", "equivalent_wavevectors": 4, "frequency_cm-1": 15, "speed_km_per_s": 2.6, "lifetime_ps": 16, "percent_of_heat": 1.3}, {"branch": 3, "at": "q = (1/13, 1/7, 1/11)", "equivalent_wavevectors": 8, "frequency_cm-1": 17, "speed_km_per_s": 2.3, "lifetime_ps": 9.6, "percent_of_heat": 1.0}, {"branch": 3, "at": "q = (0, 1/7, 1/11)", "equivalent_wavevectors": 4, "frequency_cm-1": 16, "speed_km_per_s": 2.6, "lifetime_ps": 12, "percent_of_heat": 0.9}, {"branch": 3, "at": "q = (0, 1/7, 0)", "equivalent_wavevectors": 2, "frequency_cm-1": 8, "speed_km_per_s": 1.8, "lifetime_ps": 45, "percent_of_heat": 0.8}, {"branch": 3, "at": "q = (1/13, 1/7, 2/11)", "equivalent_wavevectors": 8, "frequency_cm-1": 29, "speed_km_per_s": 2.5, "lifetime_ps": 6.4, "percent_of_heat": 0.7}, {"branch": 3, "at": "q = (1/13, 0, 2/11)", "equivalent_wavevectors": 4, "frequency_cm-1": 29, "speed_km_per_s": 2.7, "lifetime_ps": 8.3, "percent_of_heat": 0.5}, {"branch": 2, "at": "q = (1/13, 1/7, 1/11)", "equivalent_wavevectors": 8, "frequency_cm-1": 12, "speed_km_per_s": 1.5, "lifetime_ps": 11, "percent_of_heat": 0.5}], "heat_capacity_weighted_anharmonic_linewidth_percent_of_frequency": 7.0, "that_linewidth_without_four_phonon_scattering_percent": 4.1, "cubic_forces_at_classical_thermal_displacements_percent_of_harmonic": 30, "four_phonon_percent_of_heat_carrying_phonons_scattering": 32, "tunnelling_percent_of_conductivity": 16}, "structure": {"cell": {"a": 5.985, "b": 11.329, "c": 6.01}, "sites": [["Be", "4a", 0, 0, 0.25], ["I", "8j", 0.224, 0.1186, 0]], "relaxed_in": "r²SCAN+rVV10", "starting_structure": "a measured one from the Crystallography Open Database"}, "ground_state": {"method": "r²SCAN+rVV10", "program": "dft", "energy_above_hull_meV_per_atom": 13, "magnetic_order": "none"}, "notes_on_the_results": {"notes": ["The lowest value by direction isn't settled, since much of it is tunnelling between modes, which this method overestimates across weakly bound layers or chains. So only the highest counts as a value. The middle principal value, 0.28, may be too high, since 24% of it is tunnelling between modes, which this method overestimates across weakly bound chains or molecules.", "The conductivity would be 60% higher without four-phonon scattering, and unchanged in the relaxation-time approximation.", "Our own correction for the longest sound waves, which phono3py's mesh samples poorly, gives 4% of the conductivity.", "The grains' walls are taken to scatter every phonon. The conductivity in grains includes 0.12 W/(m K) of tunnelling, which was calculated again with the walls' scattering added to the modes' widths.", "Tunnelling isn't calculated again for the mean values without four-phonon scattering and with one isotope of each element, but is held at 0.12 W/(m K).", "By the fitted force constants, the lowest optical mode at Γ is 44 cm⁻¹, with 100% of its kinetic energy on I; and the lowest mode of the waves that double the cell, at q = (1/2, 1/2, 0), is 23 cm⁻¹, moving the atoms mostly along c, with 97% of its kinetic energy on I. Under 40 cm⁻¹ the fit can be off by tens of cm⁻¹, and can hide a weak instability. A mode can be low because its atoms are heavy, so these shares needn't show which atom is held most loosely.", "At 600 K its phonons are strongly damped. Heat then also shifts their frequencies, which is left out, and can change the value by a third or more.", "A separate calculation of its harmonic spectrum, by frozen waves, found no imaginary mode at its own wavevectors.", "The remaining notes are on the crystal's structure and ground state.", "The crystal lies 13 meV per atom above another structure of this formula, a measured one (COD 1526855) in space group I4_1/acd."]}, "run_times": {"this_property": ["Drawing of randomly displaced supercells: 1 s on 4 vCPUs (AMD EPYC).", "r²SCAN+rVV10 single point, 156 runs: from 5 s (18 atoms, 4 k-points) to 23 s (30 atoms, 4 k-points) on 4 vCPUs (AMD EPYC), summing to 38 min.", "r²SCAN+rVV10 single point, 4 runs: from 8 s (18 atoms, 18 k-points) to 11 s (30 atoms, 9 k-points) on 16 vCPUs (AMD EPYC), summing to 39 s.", "r²SCAN DFPT permittivity and Born charges with their ground state (6 atoms, 48 k-points, further k-points of its own for the field's response): 19 s on 4 vCPUs (AMD EPYC).", "phono3py and FourPhonon, phonon Boltzmann transport with three-phonon scattering and randomly sampled four-phonon processes, after a fit of force constants to given forces (6 atoms, 2,002 three-phonon q-points): 5.3 min on 16 vCPUs (AMD EPYC).", "Together these used 4.2 vCPU-hours."]}}